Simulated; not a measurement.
{"formula": "BaPbGa4O8", "space_group": "Imm2", "property": "electric field gradients and quadrupole couplings", "method": {"name": "r²SCAN", "program": "dft", "known_error": "In our tests on 74 crystals, 83 quadrupole couplings of various elements lay typically 10% from the measured ones, and within 25% four times in five, though small ones can be far off."}, "notes": ["The gradients are for atoms at rest. Vzz is the tensor's principal value of largest size. A coupling is the size of eQVzz/h, for the isotope's tabulated quadrupole moment Q (Stone, IAEA, INDC(NDS)-0833, 2021). A site's number counts its element's sites in the structure's order.", "Spin–orbit coupling is left out, which can move the gradients at and beside Pb. In our tests it moved some heavy elements' by next to nothing, and Bi's in Bi₂Se₃ by over half.", "We haven't compared a gradient at Pb with measurement, so the known error doesn't cover it.", "The remaining notes are on the crystal's structure and ground state.", "The gap in r²SCAN is typically 20 to 30% too narrow, by our tests.", "With spin–orbit coupling a gap in r²SCAN is usually too narrow, so it needn't be nearer the real one than the gap without."], "caution": "Some of these results are doubtful; see the notes after them.", "values": {"sites": {"Ba": {"Vzz_1e21_V_per_m2": -13.7, "asymmetry": 0.24, "isotope": "137Ba", "quadrupole_coupling_size_MHz": 77.9, "highest_NQR_line_MHz": 39.3}, "Pb": {"Vzz_1e21_V_per_m2": 12.5, "asymmetry": 0.12}, "Ga": {"Vzz_1e21_V_per_m2": 2.7, "asymmetry": 0.88, "Vzz_axis": "at 53° to its shortest bond (to O)", "isotope": "69Ga", "quadrupole_coupling_size_MHz": 11.1, "highest_NQR_line_MHz": 6.25}, "O1": {"Vzz_1e21_V_per_m2": 6.75, "asymmetry": 0.85, "isotope": "17O", "quadrupole_coupling_size_MHz": 4.18, "highest_NQR_line_MHz": 1.13}, "O2": {"Vzz_1e21_V_per_m2": 7.14, "asymmetry": 0.69, "isotope": "17O", "quadrupole_coupling_size_MHz": 4.42, "highest_NQR_line_MHz": 1.23}, "O3": {"Vzz_1e21_V_per_m2": 6.37, "asymmetry": 0.98, "isotope": "17O", "quadrupole_coupling_size_MHz": 3.94, "highest_NQR_line_MHz": 1.05}}}, "structure": {"cell": {"a": 8.497, "b": 9.425, "c": 5.189}, "sites": [["Ba", "2a", 0, 0, 0], ["Pb", "2b", 0, 0.5, 0.4359], ["Ga", "8e", 0.2069, 0.3359, 0.9584], ["O", "4c", 0.1969, 0, 0.5716], ["O", "4d", 0, 0.3347, 0.0667], ["O", "8e", 0.2217, 0.3296, 0.6047]], "relaxed_in": "r²SCAN", "starting_structure": "a calculated one, made by putting other elements into a structure from the Materials Project or the Crystallography Open Database and relaxing it with the learned potential PET-OMat"}, "ground_state": {"method": "r²SCAN", "program": "dft", "energy_above_hull_meV_per_atom": 20, "magnetic_order": "none"}, "notes_on_the_results": {"notes": ["By Löwdin's projections, Ga's p orbital along the axis of Vzz holds 0.42 electrons, and the two across it 0.44 each on average. These counts move charge from anions to cations, so they compare only between sites with like neighbours, and to about 0.03 electron. In our tests an imbalance of under 0.2 electron followed the gradient poorly.", "Where the asymmetry is near 1, Vzz's sign and axis say little."]}, "run_times": {"this_property": ["r²SCAN single point with electric field gradients (14 atoms, 180 k-points): 32 s on 4 vCPUs (Intel Xeon).", "r²SCAN single point (14 atoms, 180 k-points): 46 s on 4 vCPUs (Intel Xeon).", "Together these used 5.2 vCPU-minutes."]}}